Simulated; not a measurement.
{"property": "formation energy and charge levels of a defect in a 2D semiconductor or insulator", "host": "monolayer WSi₂N₄ (MoSi₂N₄ type (α₁))", "formula": "WSi2N4", "defect": "N on a site of W", "symbol": "N_W", "series": ["Atoms on a site of W, in monolayer WSi₂N₄, with what is put in changing", "Monolayers with N on the site of a cation, with the host changing"], "method": "Plane-wave PAW DFT in our DFT code, on a free-standing monolayer that repeats only in its plane, with no symmetry and no vibrations. r²SCAN+rVV10 made 107 rough relaxations in a cell of 112 sites at one k-point, from different sites, remade bonds, random moves and net spins, and from the lowest neutral shapes among 120 relaxations in the learned potential PET-MAD and in another. r²SCAN+rVV10 relaxed the lowest few at each charge in the main cell of 252 sites at Γ, and HSE06, which has no dispersion here, relaxed the lowest few of those, and each charge's shape at the next. r²SCAN+rVV10 also tried HSE06's lowest. rev-vdW-DF2 relaxed only r²SCAN+rVV10's lowest, or failing that HSE06's. Each of these three functionals has its own lattice, which is held. Forces were brought under 0.025 eV/Å. The charges from −2 to +2 were tried. The screened hybrid is a single point on HSE06's structure. It is r²SCAN with a share of exact exchange that follows the sheet's calculated screening, from 11% at short range to 100% at long range. Spin–orbit coupling is only in the values that name it, which are single points with any moment along the normal. Each listed charge's lowest state in the main cell was tested by our DFT code's search for lower electronic states. A charged cell is corrected to a lone defect by our own form of the dielectric-slab correction (after Komsa and others, Phys. Rev. X 4, 031044), with r²SCAN+rVV10's static polarisabilities and the far atoms' potentials.", "lab_check_and_known_error": "This kind missed its lab check for levels, sites and ionisation energies, and passed it for the type of doping. The levels were measured by tunnelling in Mo and W dichalcogenides on substrates, while these sheets are free, and are themselves uncertain by 0.1 to 0.35 eV. With spin–orbit shifts added, HSE06's one-electron levels missed 21 measured depths by 0.30 eV on average (14% of the gap, against a mark of 10%), mostly by being shallower, and ordered 87% of clearly different pairs rightly. Its charge transition levels missed 12 by 0.29 eV (15%), the screened hybrid's by 0.27 (14%), and both ordered only 55% rightly. HSE06 had the measured type of doping in 24 of 26 cases, and the site, shape or spin in 10 of 14, some of them measured on thicker crystals, and two hosts' ionisation energies missed by 3% on average. Before doubtful measurements were set aside those were 25 of 29, 10 of 15 and, for three hosts, 6%. No formation energy was checked against a measurement. In r²SCAN+rVV10, and mostly in Mo and W dichalcogenides, a cell about twice as large moved formation energies and levels by 0.02 eV on average (under 1% of the mean energy or gap), though a shallow carrier's can move by 0.2. In that functional VASP repeated 49 formation energies to 0.02 eV on average (0.7% of their mean size), and 99 levels to under 0.01 eV (0.3% of the gap). In 59 cases from across this kind, a search with three times the starts found an HSE06 state that was over 0.1 eV lower (4% of a typical gap) at 10 of 195 charges, by up to 0.85 eV, though at none in a Mo or W dichalcogenide.", "definitions": "A defect counts as named while its guests stay near their sites and no other atom leaves its own by most of a bond. Other defects of the same atoms, such as swaps, weren't searched in full. Charge transition levels are thermodynamic, between the lowest shapes and spins found at each charge, and include the weakly screened energy of charging a sheet in vacuum. Of the band gaps, only the screened hybrid's and G₀W₀'s have that energy too, so a level just beyond another method's edge (a negative depth) can be inside a free sheet's gap. The screened hybrid's depths can be a few tenths of an eV too large, as its gap is mostly wider than G₀W₀'s and lacks spin–orbit coupling. A substrate or a dielectric would narrow the gap, and make donors and acceptors shallower. A carrier spreads over the cell if its mean weight on the outer half of the atoms is over 60% of that on all. A charge that is only such a carrier isn't counted, and a method that doesn't hold a charge has no value for its levels. A defect that is positive at mid-gap acts as a donor, and one that is negative as an acceptor, while a neutral one may still be a deep trap. There two charges are given where a level lies within 0.1 eV, and a neutral defect's spread carrier counts as given up. The screening length is 2π times the in-plane polarisability. One-electron levels are Kohn–Sham eigenvalues above that method's valence band, aligned by the far atoms with no charge correction. They're among the ten bands on either side of the last filled one, less those that spread over the cell. Without spin or spin–orbit coupling each holds two electrons. HSE06's solid reservoirs have r²SCAN+rVV10's cells, which are scaled to its own minimum unless they hold layers, chains or molecules. In a limit that is rich in one of the host's elements, the monolayer sets the other's, and no further compound is considered. A method in which the monolayer is unstable against its elements has no such limits. Heights count from the bent sheet, and nearest atoms are in Å from the defect's middle, with z along the normal. Moments are Hirshfeld's. A small v is a vacancy.", "notes": ["In r²SCAN+rVV10 the level to the charge +2 lies well inside the valence band, and isn't listed.", "In HSE06 the charge -2 is stable over less than 0.15 eV, which is within the method's error."], "host_values": {"lattice_constants_Å": {"HSE06": [2.889], "r²SCAN+rVV10": [2.892], "rev-vdW-DF2": [2.907]}, "bonds_in_HSE06_Å": {"Si–N": [1.73, 1.74], "W–N": [2.08]}, "band_gap_eV": {"HSE06": 2.64, "screened hybrid": 3.26, "r²SCAN+rVV10": 2.24, "rev-vdW-DF2": 2.08, "r²SCAN+rVV10 with spin–orbit coupling": 2.23, "G₀W₀ from r²SCAN, on HSE06's structure": 3.07}, "valence_band_from_the_vacuum_eV": {"HSE06": -5.48, "screened hybrid": -5.79, "r²SCAN+rVV10": -5.22, "rev-vdW-DF2": -5.35, "r²SCAN+rVV10 with spin–orbit coupling": -5.22}, "static_screening_length_in_r²SCAN+rVV10_Å": 46.8, "formation_energy_eV_per_formula_unit": {"HSE06": -7.08, "r²SCAN+rVV10": -7.95, "rev-vdW-DF2": -7.24}}, "formation_energy_when_neutral_eV": {"from N₂ gas and bcc W": {"HSE06": 10.61, "r²SCAN+rVV10": 10.0, "rev-vdW-DF2": 9.63}}, "charge_with_the_Fermi_level_at_mid_gap": {"HSE06": "0 or -1", "screened hybrid": "0 or -1", "r²SCAN+rVV10": "0 or -1", "rev-vdW-DF2": "0 or -1"}, "charges_stable_within_the_gap": {"HSE06": [1, 0, -1, -2], "screened hybrid": [1, 0, -1, -2]}, "charge_transition_levels": [{"transition": "(+1/0)", "from_the_vacuum_eV": {"HSE06": -5.19, "screened hybrid": -5.17, "r²SCAN+rVV10": -5.17, "rev-vdW-DF2": -5.35, "r²SCAN+rVV10 with spin–orbit coupling": -5.15}, "above_the_valence_band_eV": {"HSE06": 0.29, "screened hybrid": 0.62, "r²SCAN+rVV10": 0.05, "rev-vdW-DF2": 0.0, "r²SCAN+rVV10 with spin–orbit coupling": 0.06}, "below_the_conduction_band_eV": {"HSE06": 2.35, "screened hybrid": 2.64, "r²SCAN+rVV10": 2.19, "rev-vdW-DF2": 2.08, "r²SCAN+rVV10 with spin–orbit coupling": 2.16}}, {"transition": "(0/-1)", "from_the_vacuum_eV": {"HSE06": -4.25, "screened hybrid": -4.19, "r²SCAN+rVV10": -4.15, "rev-vdW-DF2": -4.39, "r²SCAN+rVV10 with spin–orbit coupling": -4.15}, "above_the_valence_band_eV": {"HSE06": 1.23, "screened hybrid": 1.61, "r²SCAN+rVV10": 1.07, "rev-vdW-DF2": 0.96, "r²SCAN+rVV10 with spin–orbit coupling": 1.07}, "below_the_conduction_band_eV": {"HSE06": 1.41, "screened hybrid": 1.65, "r²SCAN+rVV10": 1.17, "rev-vdW-DF2": 1.12, "r²SCAN+rVV10 with spin–orbit coupling": 1.16}}, {"transition": "(-1/-2)", "from_the_vacuum_eV": {"HSE06": -2.91, "screened hybrid": -2.92, "r²SCAN+rVV10": -2.94, "rev-vdW-DF2": -3.1, "r²SCAN+rVV10 with spin–orbit coupling": -2.93}, "above_the_valence_band_eV": {"HSE06": 2.57, "screened hybrid": 2.87, "r²SCAN+rVV10": 2.28, "rev-vdW-DF2": 2.24, "r²SCAN+rVV10 with spin–orbit coupling": 2.28}, "below_the_conduction_band_eV": {"HSE06": 0.06, "screened hybrid": 0.39, "r²SCAN+rVV10": -0.03, "rev-vdW-DF2": -0.16, "r²SCAN+rVV10 with spin–orbit coupling": -0.05}}], "agreement_of_the_methods": "HSE06, r²SCAN+rVV10 and rev-vdW-DF2 agree on the sign of the formation energy from the elements, and span 0.98 eV, or 9% of the largest. HSE06, screened hybrid, r²SCAN+rVV10 and rev-vdW-DF2 agree on its charge at mid-gap, though a level lies close to there. From the vacuum, the 4 functionals' (+1/0) levels span 0.18 eV, or 7% of HSE06's gap. From the vacuum, the 4 functionals' (0/-1) levels span 0.24 eV, or 9% of HSE06's gap. From the vacuum, the 4 functionals' (-1/-2) levels span 0.19 eV, or 7% of HSE06's gap.", "states": [{"charge": 1, "method": "HSE06", "net_spin_μB": 0, "structure": "One N lies 0.59 Å along the normal and 0.75 Å sideways from a site of W, with 2 N at 1.44 Å and 2 W at 2.36 Å. From it, that site's other neighbours are 4 N at 2.45 (×2), 2.69 and 3.19 Å.", "Bader_charges_e": ["N -0.28"], "one_electron_levels_in_the_gap_eV": {"HSE06": ["0.88: empty, 56% on W, 41% on N", "1.44: empty, 51% on W, 43% on N, 5% on Si"], "r²SCAN+rVV10 with spin–orbit coupling": ["0.45 (×2): empty", "0.94 (×2): empty"]}, "charge_correction_eV": 1.08, "nearest_atoms": ["N 0.32 0.19 -0.60", "N 1.08 -0.82 -1.29", "N -0.17 1.35 -1.29", "N -0.36 1.64 1.26", "N 1.24 -1.13 1.26", "N -1.92 -1.11 1.26", "N -1.93 -1.12 -1.26", "W 2.58 -0.17 0.02", "W 1.14 2.32 0.02", "N 2.59 1.50 -1.25", "Si -0.30 1.46 -3.06", "Si 1.12 -0.99 -3.06", "W -1.70 2.33 0.04", "W 1.17 -2.63 0.04", "W -3.22 -0.27 0.01", "W -1.84 -2.66 0.01", "N 1.16 0.67 -3.56", "N 2.57 1.48 1.25"]}, {"charge": 0, "method": "HSE06", "net_spin_μB": 1, "structure": "One N lies 0.58 Å along the normal and 0.75 Å sideways from a site of W, with 2 N at 1.44 Å and 2 W at 2.36 Å. From it, that site's other neighbours are 4 N at 2.45 (×2), 2.66 and 3.14 Å.", "largest_moments_μB": ["W 0.23", "W 0.23", "W 0.15", "W 0.14", "N 0.07", "N 0.07"], "Bader_charges_e": ["N -0.26"], "one_electron_levels_in_the_gap_eV": {"HSE06": ["0.37: up, filled, 55% on W, 42% on N", "1.35: up, empty, 51% on W, 44% on N, 5% on Si", "1.29: down, empty, 57% on W, 39% on N", "1.80: down, empty, 53% on W, 41% on N, 5% on Si"], "r²SCAN+rVV10 with spin–orbit coupling": ["0.34: filled", "0.80: empty", "0.96: empty", "1.26: empty"]}, "nearest_atoms": ["N 0.32 0.19 -0.58", "N 1.07 -0.83 -1.27", "N -0.18 1.34 -1.27", "N -1.89 -1.09 1.24", "N -1.90 -1.10 -1.25", "N -0.33 1.64 1.27", "N 1.25 -1.11 1.27", "W 2.57 -0.18 0.03", "W 1.13 2.32 0.03", "N 2.59 1.49 -1.24", "Si 1.11 -0.99 -3.04", "Si -0.30 1.46 -3.05", "W -1.71 2.30 0.03", "W 1.14 -2.64 0.03", "W -3.21 -0.25 0.00", "W -1.82 -2.66 0.00", "N 1.15 0.66 -3.55", "N 2.57 1.48 1.25"], "next_states_found": [{"higher_by_eV": {"HSE06": 0.01}, "net_spin_μB": 1, "structure": "One N lies 0.95 Å sideways from a site of W, with 2 N at 1.47 Å and 3 W at 2.05, 2.57 and 2.61 Å. From it, that site's other neighbours are 4 N at 2.49 (×2) and 2.94 (×2) Å."}]}, {"charge": -1, "method": "HSE06", "net_spin_μB": 0, "structure": "One N lies 0.96 Å sideways from a site of W, with 2 N at 1.47 Å and 3 W at 2.05, 2.53 and 2.64 Å. From it, that site's other neighbours are 4 N at 2.46 (×2) and 2.91 (×2) Å.", "Bader_charges_e": ["N -0.27"], "one_electron_levels_in_the_gap_eV": {"HSE06": ["0.61: filled, 61% on W, 36% on N", "2.01: empty, 51% on W, 42% on N, 7% on Si"], "r²SCAN+rVV10 with spin–orbit coupling": ["0.57 (×2): filled", "1.55 (×2): empty"]}, "charge_correction_eV": 1.11, "nearest_atoms": ["N 0.24 0.41 0.00", "N -0.24 1.26 -1.10", "N -0.24 1.26 1.10", "W 1.22 2.21 0.00", "N -1.77 -1.30 1.23", "N -1.77 -1.30 -1.23", "N 1.36 -1.38 1.27", "N 1.36 -1.38 -1.27", "W 2.62 -0.46 0.00", "W -1.75 2.13 0.00", "N 2.64 1.25 1.23", "N 2.64 1.25 -1.23", "W -1.74 -2.86 0.00", "W -3.13 -0.41 0.00", "W 1.26 -2.90 0.00", "Si -0.23 1.19 -2.89", "Si -0.23 1.19 2.89"], "next_states_found": [{"higher_by_eV": {"HSE06": 0.06}, "net_spin_μB": 0, "structure": "One N lies 0.58 Å along the normal and 0.74 Å sideways from a site of W, with 2 N at 1.43 Å and 2 W at 2.36 Å. From it, that site's other neighbours are 4 N at 2.45 (×2), 2.63 and 3.10 Å. Its moments are opposed (a broken-symmetry state), so this isn't a true gap between multiplets."}, {"higher_by_eV": {"HSE06": 0.21}, "net_spin_μB": 2, "structure": "One N lies 0.59 Å along the normal and 0.72 Å sideways from a site of W, with 2 N at 1.43 Å and 2 W at 2.37 Å. From it, that site's other neighbours are 4 N at 2.45 (×2), 2.62 and 3.11 Å."}]}, {"charge": -2, "method": "HSE06", "net_spin_μB": 1, "structure": "One N lies 0.58 Å along the normal and 0.73 Å sideways from a site of W, with 2 N at 1.43 Å and 2 W at 2.37 Å. From it, that site's other neighbours are 4 N at 2.44 (×2), 2.59 and 3.06 Å.", "largest_moments_μB": ["W 0.29", "W 0.28", "N 0.08", "N 0.06"], "Bader_charges_e": ["N -0.24"], "one_electron_levels_in_the_gap_eV": {"HSE06": ["0.70: up, filled, 55% on W, 42% on N", "1.24: up, filled, 52% on W, 43% on N, 5% on Si", "1.11: down, filled, 59% on W, 38% on N", "2.12: down, empty, 53% on W, 41% on N, 6% on Si"], "r²SCAN+rVV10 with spin–orbit coupling": ["0.76: filled", "1.05: filled", "1.26: filled", "1.69: empty"]}, "charge_correction_eV": 4.46, "nearest_atoms": ["N 0.00 0.00 -0.57", "N -0.51 1.15 -1.25", "N 0.74 -1.01 -1.25", "N -2.15 -1.24 1.22", "N -2.17 -1.25 -1.26", "N -0.61 1.47 1.29", "N 0.96 -1.26 1.28", "W 2.25 -0.37 0.04", "W 0.80 2.14 0.04", "N 2.27 1.31 -1.23", "Si -0.62 1.28 -3.02", "Si 0.79 -1.18 -3.02", "W -2.04 2.11 0.02", "W 0.80 -2.82 0.02", "W -3.50 -0.39 0.00", "W -2.09 -2.83 0.00", "N 0.83 0.48 -3.54", "N 2.25 1.30 1.26"], "next_states_found": [{"higher_by_eV": {"HSE06": 0.15}, "net_spin_μB": 1, "structure": "One N lies 0.96 Å sideways from a site of W, with 2 N at 1.46 Å and 3 W at 2.04, 2.53 and 2.64 Å. From it, that site's other neighbours are 4 N at 2.45 (×2) and 2.89 (×2) Å."}, {"higher_by_eV": {"HSE06": 0.44}, "net_spin_μB": 1, "structure": "One N lies 0.43 Å along the normal and 0.85 Å sideways from a site of W, with 1 N at 1.37 Å and 3 W at 2.13, 2.49 and 2.75 Å. From it, that site's other neighbours are 5 N at 2.21 (×2), 2.54, 2.71 and 3.06 Å."}]}], "lowest_neutral_shapes_of_the_search": [{"method": "r²SCAN+rVV10, roughly, in the small cell", "above_the_lowest_eV": 0.0, "net_spin_μB": 1, "structure": "One N lies 0.57 Å along the normal and 0.73 Å sideways from a site of W, with 2 N at 1.46 Å and 2 W at 2.38 Å. From it, that site's other neighbours are 4 N at 2.45 (×2), 2.63 and 3.11 Å."}, {"method": "r²SCAN+rVV10, roughly, in the small cell", "above_the_lowest_eV": 0.18, "net_spin_μB": 1, "structure": "One N lies 0.92 Å sideways from a site of W, with 2 N at 1.50 Å and 3 W at 2.08, 2.56 and 2.62 Å. From it, that site's other neighbours are 4 N at 2.46 (×2) and 2.90 (×2) Å."}, {"method": "r²SCAN+rVV10, roughly, in the small cell", "above_the_lowest_eV": 0.61, "net_spin_μB": 1, "structure": "One N lies 0.50 Å along the normal and 0.81 Å sideways from a site of W, with 1 N at 1.34 Å and 2 W at 2.27 and 2.32 Å. From it, that site's other neighbours are 5 N at 2.21, 2.47, 2.52, 2.89 and 2.93 Å."}, {"method": "r²SCAN+rVV10, roughly, in the small cell", "above_the_lowest_eV": 1.34, "net_spin_μB": 1, "structure": "One N lies 0.87 Å along the normal from a site of W, with 3 N at 1.51 Å. From it, that site's other neighbours are 3 N at 2.77 Å."}], "run_times": ["r²SCAN+rVV10 single point in our DFT code (112 atoms): 21 s on 4 vCPUs (AMD EPYC).", "r²SCAN+rVV10 rough relaxations of the search, up to eight in turn, in our DFT code, 20 runs (112 atoms): 83 to 1,881 s each on 4 vCPUs (AMD EPYC, Intel Xeon).", "relaxations with a learned potential, and not DFT (112 atoms): 14 s on one shared H100.", "relaxations with the learned potential PET-MAD, and not DFT (112 atoms): 451 s on 16 vCPUs (AMD EPYC).", "r²SCAN+rVV10 single point in our DFT code, 6 runs (252 atoms): 49 to 413 s each on 16 vCPUs (AMD EPYC, Intel Xeon, Intel Xeon 6975P-C).", "r²SCAN+rVV10 relaxation in our DFT code, 12 runs (252 atoms): 94 to 548 s each on 16 vCPUs (AMD EPYC, Intel Xeon).", "HSE06 single point in our DFT code (252 atoms): 15 s on one H200.", "HSE06 relaxation in our DFT code, 10 runs (252 atoms): 15 to 32 s each on one H200.", "HSE06 search for a lower electronic state in our DFT code, 4 runs (252 atoms): 54 to 73 s each on one H200.", "r²SCAN+rVV10 search for a lower electronic state in our DFT code, 5 runs (252 atoms): 364 to 1,286 s each on 16 vCPUs (AMD EPYC, Intel Xeon).", "screened hybrid single point in our DFT code (252 atoms): 31 s on one H200.", "screened hybrid single point with a search for a lower electronic state in our DFT code, 2 runs (252 atoms): 3,327 to 5,052 s each on 16 vCPUs (AMD EPYC, Intel Xeon).", "rev-vdW-DF2 single point in our DFT code (252 atoms): 57 s on 16 vCPUs (AMD EPYC).", "rev-vdW-DF2 relaxation with a search for a lower electronic state in our DFT code, 4 runs (252 atoms): 145 to 1,007 s each on 16 vCPUs (AMD EPYC, Intel Xeon, Intel Xeon 6975P-C).", "r²SCAN+rVV10 spin–orbit single point in our DFT code (252 atoms): 18 s on one H200.", "r²SCAN+rVV10 spin–orbit single point with a search for a lower electronic state in our DFT code, 4 runs (252 atoms): 419 to 2,635 s each on 32 vCPUs (AMD EPYC, Intel Xeon).", "HSE06 search for a lower electronic state in our DFT code, 2 runs (252 atoms): 1,267 to 2,420 s each on 32 vCPUs (AMD EPYC, Intel Xeon).", "screened hybrid single point with a search for a lower electronic state in our DFT code, in which at least one calculation stopped for want of memory, 2 runs (252 atoms): 1,266 to 2,652 s each on 16 vCPUs (AMD EPYC 9755, AMD EPYC 9R45).", "screened hybrid single point with a search for a lower electronic state in our DFT code, 2 runs (252 atoms): 3,181 to 4,362 s each on 60 vCPUs (Intel Xeon)."]}